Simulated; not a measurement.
{"material": "monolayer MoS₂ on TiN(110)", "family": "contacts to monolayer semiconductors", "design": {"channel": "MoS2", "contact": "TiN", "face": "(110)"}, "system": "monolayer MoS₂ on TiN(110)", "channel": "MoS₂", "contact": "TiN", "contact_structure": "rock salt", "contact_face": "(110)", "method": "One unstrained sheet on a slab of the contact, relaxed in r²SCAN+rVV10 by our DFT code, with 0.1 eV of Gaussian smearing, from a structure that the learned potential PET-MAD had chosen and relaxed. The free sheet's HSE06 band edges, with spin–orbit shifts from r²SCAN in VASP, are placed by the electrostatic potential at the sheet's innermost atoms. The values are the cells' weighted mean.", "check_against_measurements": {"summary": "Against published spectra of 18 monolayers on clean conductors (such as those of Bruix et al.), hole barriers were 0.20 eV off (root mean square, and 0.64 at worst), and the change from one channel to another 0.13 eV off, while three monolayer transistors' electron barriers (Xing et al. and Liu et al.) were 0.16 to 0.63 eV under the calculated ones. The change from one contact to another is much less sure: in those spectra it was 0.23 eV off, no better than predicting no change (0.20), and in devices, mostly of thicker flakes that were calculated as one sheet, it was 0.34 eV off against 0.42, a gain that rests on one laboratory's series, with only 5 of 14 large calculated changes measured at half their size or more. One more measured contact gave no result, as its relaxation didn't settle. A later comparison, with one spectrum each of MoSSe, WSSe, PtTe₂, phosphorene, arsenene and PbI₂ (such as that of Sakano et al.), was worse: their hole barriers were 0.38 eV off (0.73 for phosphorene), and a change of channel 0.41 eV, against 0.73 for predicting none. Beyond those, only the dichalcogenides of Mo and W, PtSe₂, InSe and GaSe were compared. The other properties, the metallic compounds and most of the other contacts weren't.", "properties": {"electron barrier": {"bar": "missed, with an error of 0.23 eV in a change of contact in spectra, against 0.20 for predicting no change, though it met the bar in devices and, over all the spectra, for a change of channel", "least_change_taken_as_resolved": "0.45 eV"}, "hole barrier": {"bar": "missed, with an error of 0.23 eV in a change of contact in spectra, against 0.20 for predicting no change, though it met the bar in devices and, over all the spectra, for a change of channel", "least_change_taken_as_resolved": "0.45 eV"}}, "failed": {"a barrier's change between two contacts, against spectra": "an error in a change of 0.23 eV, against a bar of 0.40 and 0.20 for predicting no change, though it beat that against devices"}}, "limits": "This is an ideal, clean and static contact to an undoped sheet, unlike a metal that is evaporated straight onto one. The free sheet's edges are moved rigidly, which leaves out the contact's screening of the gap and the mixing of their states. Barriers read from transistors can be far lower. Only pure Fe, Co and Ni have spin, and no charge density wave is looked for, though a contact's free top layer can relax into one. The sheet can shift one thin slab's work function by up to about 0.3 eV.", "caution": "Some of these results are doubtful; see the notes after them.", "definitions": "The electron barrier is the sheet's conduction edge less the Fermi level, and the hole barrier the Fermi level less its valence edge. The spacing is between the two facing planes of atoms. The work of separation parts the two without letting either relax.", "free_sheet": {"structure": "2H", "lattice_A": [3.172, 3.172], "ionisation_energy_eV": 6.305, "electron_affinity_eV": 4.228}, "values": {"electron_barrier_eV": 0.335, "hole_barrier_eV": 1.742, "work_function_of_slab_underside_eV": 3.068, "vacuum_level_change_on_adding_sheet_eV": 1.478, "rigid_work_of_separation_J_per_m2": 1.328, "spacing_between_outer_planes_A": 2.496}, "cells": [{"contact_thickness": "6 planes", "contact_strains": [-0.0067, -0.0267], "area_A2": 122.01, "weight": 0.5, "values": {"electron_barrier_eV": 0.325, "hole_barrier_eV": 1.752, "work_function_of_slab_underside_eV": 3.014, "vacuum_level_change_on_adding_sheet_eV": 1.522, "rigid_work_of_separation_J_per_m2": 1.316, "spacing_between_outer_planes_A": 2.5}, "largest_force_eV_per_A": 0.037, "structure_from_learned_potential": {"cell_A": [[-1.586, 8.242, 0.0], [-14.275, -2.747, 0.0], [0.0, 0.0, 27.194]], "symbols": ["Mo", "S", "S", "Mo", "S", "S", "Mo", "S", "S", "Mo", "S", "S", "Mo", "S", "S", "Mo", "S", "S", "Mo", "S", "S", "Mo", "S", "S", "Mo", "S", "S", "Mo", "S", "S", "Mo", "S", "S", "Mo", "S", "S", "Mo", "S", "S", "Mo", "S", "S", "Ti", "Ti", "Ti", "Ti", "Ti", "Ti", "Ti", "Ti", "Ti", "Ti", "N", "N", "N", "N", "N", "N", "N", "N", "N", "N", "Ti", "Ti", "Ti", "Ti", "Ti", "Ti", "Ti", "Ti", "Ti", "Ti", "N", "N", "N", "N", "N", "N", "N", "N", "N", "N", "Ti", "Ti", "Ti", "Ti", "Ti", "Ti", "Ti", "Ti", "Ti", "Ti", "N", "N", "N", "N", "N", "N", "N", "N", "N", "N", "Ti", "Ti", "Ti", "Ti", "Ti", "Ti", "Ti", "Ti", "Ti", "Ti", "N", "N", "N", "N", "N", "N", "N", "N", "N", "N", "Ti", "Ti", "Ti", "Ti", "Ti", "Ti", "Ti", "Ti", "Ti", "Ti", "N", "N", "N", "N", "N", "N", "N", "N", "N", "N", "Ti", "Ti", "Ti", "Ti", "Ti", "Ti", "Ti", "Ti", "Ti", "Ti", "N", "N", "N", "N", "N", "N", "N", "N", "N", "N"], "positions_A": [[-14.883, 7.055, 18.526], [-14.906, 8.849, 20.156], [-14.874, 8.942, 17.019], [-16.468, 9.786, 18.588], [-16.438, 11.608, 20.177], [-16.422, 11.623, 17.104], [-11.715, 7.053, 18.593], [-11.706, 8.865, 20.194], [-11.734, 8.908, 17.097], [-13.298, 9.785, 18.638], [-13.252, 11.637, 20.17], [-13.27, 11.568, 17.069], [-14.844, 12.532, 18.605], [-14.902, 14.386, 20.128], [-14.86, 14.344, 16.982], [-8.539, 7.056, 18.623], [-8.506, 8.893, 20.17], [-8.572, 8.856, 17.09], [-10.124, 9.784, 18.618], [-10.084, 11.651, 20.12], [-10.117, 11.539, 16.968], [-11.679, 12.53, 18.554], [-11.715, 14.355, 20.146], [-11.704, 14.415, 17.008], [-5.356, 7.048, 18.627], [-5.337, 8.912, 20.124], [-5.366, 8.794, 17.029], [-6.943, 9.789, 18.543], [-6.943, 11.64, 20.07], [-6.939, 11.585, 16.875], [-8.524, 12.538, 18.505], [-8.531, 14.334, 20.15], [-8.534, 14.462, 17.042], [-2.159, 7.039, 18.613], [-2.194, 8.909, 20.102], [-2.17, 8.786, 16.962], [-3.768, 9.798, 18.497], [-3.808, 11.611, 20.09], [-3.76, 11.661, 16.884], [-5.361, 12.543, 18.508], [-5.344, 14.333, 20.152], [-5.344, 14.45, 17.082], [-0.816, 4.068, 14.484], [-0.041, 0.045, 14.444], [-3.644, 3.555, 14.496], [-2.865, -0.525, 14.501], [-6.473, 3.044, 14.454], [-5.678, -1.132, 14.458], [-9.337, 2.504, 14.448], [-8.555, -1.681, 14.438], [-12.221, 1.901, 14.464], [-11.436, -2.188, 14.432], [-11.81, -0.135, 14.48], [-12.638, 4.008, 14.461], [-0.399, 2.086, 14.466], [-1.228, 6.214, 14.456], [-3.242, 1.532, 14.45], [-4.051, 5.577, 14.441], [-6.08, 0.954, 14.46], [-6.894, 5.038, 14.443], [-8.935, 0.4, 14.485], [-9.76, 4.523, 14.454], [-14.067, 3.705, 13.138], [-13.241, -0.4, 13.105], [-2.631, 5.908, 13.127], [-1.829, 1.786, 13.093], [-5.465, 5.354, 13.102], [-4.672, 1.222, 13.109], [-8.326, 4.8, 13.097], [-7.516, 0.677, 13.133], [-11.202, 4.248, 13.119], [-10.372, 0.143, 13.133], [-10.786, 2.195, 13.088], [-11.577, 6.316, 13.078], [-13.643, 1.652, 13.085], [-14.442, 5.772, 13.073], [-2.22, 3.845, 13.064], [-3.025, 7.966, 13.071], [-5.07, 3.287, 13.055], [-5.859, 7.409, 13.078], [-7.926, 2.738, 13.069], [-8.712, 6.859, 13.082], [-11.42, -2.198, 11.542], [-12.213, 1.923, 11.542], [0.0, 0.0, 11.542], [-0.793, 4.121, 11.542], [-2.855, -0.55, 11.542], [-3.648, 3.572, 11.542], [-5.71, -1.099, 11.542], [-6.503, 3.022, 11.542], [-8.565, -1.648, 11.542], [-9.358, 2.473, 11.542], [-9.755, 4.533, 11.513], [-8.962, 0.412, 11.513], [-12.61, 3.984, 11.513], [-11.817, -0.137, 11.513], [-1.19, 6.181, 11.513], [-0.396, 2.06, 11.513], [-4.045, 5.632, 11.513], [-3.252, 1.511, 11.513], [-6.9, 5.082, 11.513], [-6.107, 0.962, 11.513], [-10.389, 0.137, 9.98], [-11.182, 4.258, 9.98], [-13.244, -0.412, 9.98], [-14.037, 3.709, 9.98], [-1.824, 1.786, 9.98], [-2.617, 5.907, 9.98], [-4.679, 1.236, 9.98], [-5.472, 5.357, 9.98], [-7.534, 0.687, 9.98], [-8.327, 4.808, 9.98], [-7.138, -1.374, 10.019], [-7.931, 2.747, 10.019], [-9.993, -1.923, 10.019], [-10.786, 2.198, 10.019], [-12.848, -2.473, 10.019], [-13.641, 1.648, 10.019], [-1.428, -0.275, 10.019], [-2.221, 3.846, 10.019], [-4.283, -0.824, 10.019], [-5.076, 3.297, 10.019], [-9.358, 2.473, 8.425], [-10.151, 6.594, 8.425], [-12.213, 1.923, 8.425], [-13.006, 6.044, 8.425], [-0.793, 4.121, 8.425], [-1.586, 8.242, 8.425], [-3.648, 3.572, 8.425], [-4.441, 7.692, 8.425], [-6.503, 3.022, 8.425], [-7.296, 7.143, 8.425], [-6.107, 0.962, 8.476], [-6.9, 5.082, 8.476], [-8.962, 0.412, 8.476], [-9.755, 4.533, 8.476], [-11.817, -0.137, 8.476], [-12.61, 3.984, 8.476], [-0.396, 2.06, 8.476], [-1.19, 6.181, 8.476], [-3.252, 1.511, 8.476], [-4.045, 5.632, 8.476], [-8.327, 4.808, 7.153], [-7.534, 0.687, 7.153], [-11.182, 4.258, 7.153], [-10.389, 0.137, 7.153], [-14.037, 3.709, 7.153], [-13.244, -0.412, 7.153], [-2.617, 5.907, 7.153], [-1.824, 1.786, 7.153], [-5.472, 5.357, 7.153], [-4.679, 1.236, 7.153], [-5.076, 3.297, 7.0], [-5.869, 7.418, 7.0], [-7.931, 2.747, 7.0], [-8.724, 6.868, 7.0], [-10.786, 2.198, 7.0], [-11.579, 6.319, 7.0], [-13.641, 1.648, 7.0], [-14.434, 5.769, 7.0], [-2.221, 3.846, 7.0], [-3.014, 7.967, 7.0]]}, "structure_after_dft": {"cell_A": [[-1.586, 8.242, 0.0], [-14.275, -2.747, 0.0], [0.0, 0.0, 27.194]], "symbols": ["Mo", "S", "S", "Mo", "S", "S", "Mo", "S", "S", "Mo", "S", "S", "Mo", "S", "S", "Mo", "S", "S", "Mo", "S", "S", "Mo", "S", "S", "Mo", "S", "S", "Mo", "S", "S", "Mo", "S", "S", "Mo", "S", "S", "Mo", "S", "S", "Mo", "S", "S", "Ti", "Ti", "Ti", "Ti", "Ti", "Ti", "Ti", "Ti", "Ti", "Ti", "N", "N", "N", "N", "N", "N", "N", "N", "N", "N", "Ti", "Ti", "Ti", "Ti", "Ti", "Ti", "Ti", "Ti", "Ti", "Ti", "N", "N", "N", "N", "N", "N", "N", "N", "N", "N", "Ti", "Ti", "Ti", "Ti", "Ti", "Ti", "Ti", "Ti", "Ti", "Ti", "N", "N", "N", "N", "N", "N", "N", "N", "N", "N", "Ti", "Ti", "Ti", "Ti", "Ti", "Ti", "Ti", "Ti", "Ti", "Ti", "N", "N", "N", "N", "N", "N", "N", "N", "N", "N", "Ti", "Ti", "Ti", "Ti", "Ti", "Ti", "Ti", "Ti", "Ti", "Ti", "N", "N", "N", "N", "N", "N", "N", "N", "N", "N", "Ti", "Ti", "Ti", "Ti", "Ti", "Ti", "Ti", "Ti", "Ti", "Ti", "N", "N", "N", "N", "N", "N", "N", "N", "N", "N"], "positions_A": [[-14.872, 7.077, 18.514], [-14.907, 8.87, 20.114], [-14.844, 8.966, 16.949], [-16.439, 9.812, 18.531], [-16.433, 11.602, 20.146], [-16.384, 11.663, 17.056], [-11.698, 7.065, 18.609], [-11.693, 8.882, 20.187], [-11.719, 8.897, 17.071], [-13.278, 9.799, 18.621], [-13.242, 11.637, 20.161], [-13.25, 11.579, 17.027], [-14.83, 12.536, 18.602], [-14.906, 14.397, 20.118], [-14.836, 14.352, 16.995], [-8.531, 7.055, 18.615], [-8.473, 8.904, 20.135], [-8.584, 8.838, 17.042], [-10.114, 9.786, 18.602], [-10.062, 11.657, 20.084], [-10.149, 11.517, 16.911], [-11.681, 12.531, 18.554], [-11.698, 14.356, 20.142], [-11.705, 14.415, 17.012], [-5.331, 7.029, 18.578], [-5.318, 8.905, 20.048], [-5.345, 8.759, 16.942], [-6.933, 9.769, 18.476], [-6.926, 11.634, 19.97], [-6.989, 11.553, 16.79], [-8.535, 12.528, 18.445], [-8.504, 14.316, 20.096], [-8.553, 14.467, 16.986], [-2.148, 7.036, 18.582], [-2.193, 8.912, 20.055], [-2.13, 8.778, 16.918], [-3.75, 9.775, 18.432], [-3.806, 11.612, 19.98], [-3.745, 11.664, 16.813], [-5.361, 12.566, 18.426], [-5.33, 14.312, 20.097], [-5.318, 14.472, 16.998], [-0.807, 4.046, 14.491], [-0.042, 0.074, 14.478], [-3.631, 3.541, 14.48], [-2.877, -0.47, 14.51], [-6.475, 3.039, 14.469], [-5.684, -1.133, 14.488], [-9.345, 2.524, 14.48], [-8.556, -1.672, 14.472], [-12.223, 1.904, 14.498], [-11.441, -2.178, 14.466], [-11.809, -0.132, 14.47], [-12.639, 3.996, 14.447], [-0.4, 2.081, 14.463], [-1.219, 6.18, 14.435], [-3.242, 1.54, 14.44], [-4.048, 5.576, 14.42], [-6.083, 0.964, 14.448], [-6.892, 5.042, 14.43], [-8.938, 0.407, 14.467], [-9.76, 4.524, 14.451], [-14.07, 3.708, 13.154], [-13.242, -0.405, 13.101], [-2.63, 5.925, 13.144], [-1.826, 1.779, 13.07], [-5.457, 5.371, 13.122], [-4.68, 1.223, 13.101], [-8.322, 4.811, 13.108], [-7.518, 0.678, 13.146], [-11.204, 4.254, 13.132], [-10.372, 0.143, 13.145], [-10.787, 2.202, 13.096], [-11.58, 6.319, 13.087], [-13.636, 1.656, 13.093], [-14.439, 5.767, 13.081], [-2.218, 3.85, 13.07], [-3.028, 7.965, 13.087], [-5.071, 3.296, 13.068], [-5.866, 7.415, 13.093], [-7.931, 2.744, 13.078], [-8.718, 6.866, 13.09], [-11.42, -2.198, 11.571], [-12.213, 1.923, 11.571], [0.0, 0.0, 11.571], [-0.793, 4.121, 11.571], [-2.855, -0.55, 11.571], [-3.648, 3.572, 11.571], [-5.71, -1.099, 11.571], [-6.503, 3.022, 11.571], [-8.565, -1.648, 11.571], [-9.358, 2.473, 11.571], [-9.755, 4.533, 11.525], [-8.962, 0.412, 11.525], [-12.61, 3.984, 11.525], [-11.817, -0.137, 11.525], [-1.19, 6.181, 11.525], [-0.396, 2.06, 11.525], [-4.045, 5.632, 11.525], [-3.252, 1.511, 11.525], [-6.9, 5.082, 11.525], [-6.107, 0.962, 11.525], [-10.389, 0.137, 10.009], [-11.182, 4.258, 10.009], [-13.244, -0.412, 10.009], [-14.037, 3.709, 10.009], [-1.824, 1.786, 10.009], [-2.617, 5.907, 10.009], [-4.679, 1.236, 10.009], [-5.472, 5.357, 10.009], [-7.534, 0.687, 10.009], [-8.327, 4.808, 10.009], [-7.138, -1.374, 10.035], [-7.931, 2.747, 10.035], [-9.993, -1.923, 10.035], [-10.786, 2.198, 10.035], [-12.848, -2.473, 10.035], [-13.641, 1.648, 10.035], [-1.428, -0.275, 10.035], [-2.221, 3.846, 10.035], [-4.283, -0.824, 10.035], [-5.076, 3.297, 10.035], [-9.358, 2.473, 8.435], [-10.151, 6.594, 8.435], [-12.213, 1.923, 8.435], [-13.006, 6.044, 8.435], [-0.793, 4.121, 8.435], [-1.586, 8.242, 8.435], [-3.648, 3.572, 8.435], [-4.441, 7.692, 8.435], [-6.503, 3.022, 8.435], [-7.296, 7.143, 8.435], [-6.107, 0.962, 8.502], [-6.9, 5.082, 8.502], [-8.962, 0.412, 8.502], [-9.755, 4.533, 8.502], [-11.817, -0.137, 8.502], [-12.61, 3.984, 8.502], [-0.396, 2.06, 8.502], [-1.19, 6.181, 8.502], [-3.252, 1.511, 8.502], [-4.045, 5.632, 8.502], [-8.327, 4.808, 7.165], [-7.534, 0.687, 7.165], [-11.182, 4.258, 7.165], [-10.389, 0.137, 7.165], [-14.037, 3.709, 7.165], [-13.244, -0.412, 7.165], [-2.617, 5.907, 7.165], [-1.824, 1.786, 7.165], [-5.472, 5.357, 7.165], [-4.679, 1.236, 7.165], [-5.076, 3.297, 7.036], [-5.869, 7.418, 7.036], [-7.931, 2.747, 7.036], [-8.724, 6.868, 7.036], [-10.786, 2.198, 7.036], [-11.579, 6.319, 7.036], [-13.641, 1.648, 7.036], [-14.434, 5.769, 7.036], [-2.221, 3.846, 7.036], [-3.014, 7.967, 7.036]]}}, {"contact_thickness": "7 planes", "contact_strains": [-0.0067, -0.0267], "area_A2": 122.01, "weight": 0.5, "values": {"electron_barrier_eV": 0.345, "hole_barrier_eV": 1.732, "work_function_of_slab_underside_eV": 3.121, "vacuum_level_change_on_adding_sheet_eV": 1.435, "rigid_work_of_separation_J_per_m2": 1.34, "spacing_between_outer_planes_A": 2.492}, "largest_force_eV_per_A": 0.016, "structure_from_learned_potential": {"cell_A": [[-1.586, 8.242, 0.0], [-14.275, -2.747, 0.0], [0.0, 0.0, 28.719]], "symbols": ["Mo", "S", "S", "Mo", "S", "S", "Mo", "S", "S", "Mo", "S", "S", "Mo", "S", "S", "Mo", "S", "S", "Mo", "S", "S", "Mo", "S", "S", "Mo", "S", "S", "Mo", "S", "S", "Mo", "S", "S", "Mo", "S", "S", "Mo", "S", "S", "Mo", "S", "S", "Ti", "Ti", "Ti", "Ti", "Ti", "Ti", "Ti", "Ti", "Ti", "Ti", "N", "N", "N", "N", "N", "N", "N", "N", "N", "N", "Ti", "Ti", "Ti", "Ti", "Ti", "Ti", "Ti", "Ti", "Ti", "Ti", "N", "N", "N", "N", "N", "N", "N", "N", "N", "N", "Ti", "Ti", "Ti", "Ti", "Ti", "Ti", "Ti", "Ti", "Ti", "Ti", "N", "N", "N", "N", "N", "N", "N", "N", "N", "N", "Ti", "Ti", "Ti", "Ti", "Ti", "Ti", "Ti", "Ti", "Ti", "Ti", "N", "N", "N", "N", "N", "N", "N", "N", "N", "N", "Ti", "Ti", "Ti", "Ti", "Ti", "Ti", "Ti", "Ti", "Ti", "Ti", "N", "N", "N", "N", "N", "N", "N", "N", "N", "N", "Ti", "Ti", "Ti", "Ti", "Ti", "Ti", "Ti", "Ti", "Ti", "Ti", "N", "N", "N", "N", "N", "N", "N", "N", "N", "N", "Ti", "Ti", "Ti", "Ti", "Ti", "Ti", "Ti", "Ti", "Ti", "Ti", "N", "N", "N", "N", "N", "N", "N", "N", "N", "N"], "positions_A": [[-22.822, 4.295, 20.148], [-22.789, 6.132, 21.695], [-22.853, 6.094, 18.614], [-24.405, 7.024, 20.142], [-24.367, 8.89, 21.644], [-24.398, 8.78, 18.491], [-19.638, 4.286, 20.155], [-19.62, 6.15, 21.652], [-19.646, 6.032, 18.555], [-21.225, 7.027, 20.068], [-21.226, 8.878, 21.597], [-21.22, 8.825, 18.402], [-22.806, 9.778, 20.031], [-22.814, 11.573, 21.676], [-22.816, 11.701, 18.569], [-16.442, 4.278, 20.141], [-16.476, 6.147, 21.631], [-16.453, 6.025, 18.488], [-18.05, 7.036, 20.025], [-18.09, 8.848, 21.618], [-18.042, 8.9, 18.413], [-19.643, 9.782, 20.036], [-19.627, 11.571, 21.68], [-19.626, 11.687, 18.61], [-13.266, 4.276, 20.13], [-13.322, 6.13, 21.654], [-13.282, 6.091, 18.508], [-14.891, 7.04, 20.053], [-14.912, 8.836, 21.683], [-14.882, 8.928, 18.546], [-16.475, 9.772, 20.116], [-16.444, 11.594, 21.704], [-16.431, 11.607, 18.63], [-10.1, 4.275, 20.078], [-10.136, 6.099, 21.672], [-10.125, 6.161, 18.534], [-11.722, 7.04, 20.119], [-11.712, 8.852, 21.719], [-11.741, 8.894, 18.622], [-13.304, 9.771, 20.164], [-13.258, 11.624, 21.695], [-13.278, 11.554, 18.592], [-0.815, 4.064, 16.014], [-0.042, 0.048, 15.972], [-3.644, 3.553, 16.025], [-2.866, -0.518, 16.031], [-6.473, 3.044, 15.982], [-5.677, -1.132, 15.985], [-9.336, 2.505, 15.976], [-8.555, -1.683, 15.965], [-12.219, 1.9, 15.991], [-11.437, -2.187, 15.96], [-11.81, -0.135, 16.006], [-12.637, 4.009, 15.986], [-0.399, 2.087, 15.993], [-1.228, 6.218, 15.982], [-3.243, 1.53, 15.977], [-4.051, 5.576, 15.967], [-6.08, 0.951, 15.986], [-6.894, 5.037, 15.968], [-8.936, 0.399, 16.012], [-9.759, 4.523, 15.98], [-14.067, 3.706, 14.66], [-13.242, -0.4, 14.623], [-2.632, 5.908, 14.65], [-1.829, 1.787, 14.61], [-5.464, 5.354, 14.623], [-4.672, 1.222, 14.628], [-8.325, 4.799, 14.616], [-7.516, 0.676, 14.655], [-11.201, 4.248, 14.638], [-10.372, 0.142, 14.653], [-10.786, 2.195, 14.618], [-11.576, 6.315, 14.607], [-13.644, 1.653, 14.616], [-14.442, 5.773, 14.602], [-2.22, 3.846, 14.595], [-3.026, 7.967, 14.6], [-5.07, 3.287, 14.585], [-5.858, 7.409, 14.608], [-7.926, 2.737, 14.598], [-8.712, 6.858, 14.612], [-11.42, -2.198, 13.071], [-12.213, 1.923, 13.071], [0.0, 0.0, 13.071], [-0.793, 4.121, 13.071], [-2.855, -0.55, 13.071], [-3.648, 3.572, 13.071], [-5.71, -1.099, 13.071], [-6.503, 3.022, 13.071], [-8.565, -1.648, 13.071], [-9.358, 2.473, 13.071], [-9.755, 4.533, 13.038], [-8.962, 0.412, 13.038], [-12.61, 3.984, 13.038], [-11.817, -0.137, 13.038], [-1.19, 6.181, 13.038], [-0.396, 2.06, 13.038], [-4.045, 5.632, 13.038], [-3.252, 1.511, 13.038], [-6.9, 5.082, 13.038], [-6.107, 0.962, 13.038], [-10.389, 0.137, 11.527], [-11.182, 4.258, 11.527], [-13.244, -0.412, 11.527], [-14.037, 3.709, 11.527], [-1.824, 1.786, 11.527], [-2.617, 5.907, 11.527], [-4.679, 1.236, 11.527], [-5.472, 5.357, 11.527], [-7.534, 0.687, 11.527], [-8.327, 4.808, 11.527], [-7.138, -1.374, 11.529], [-7.931, 2.747, 11.529], [-9.993, -1.923, 11.529], [-10.786, 2.198, 11.529], [-12.848, -2.473, 11.529], [-13.641, 1.648, 11.529], [-1.428, -0.275, 11.529], [-2.221, 3.846, 11.529], [-4.283, -0.824, 11.529], [-5.076, 3.297, 11.529], [-9.358, 2.473, 9.985], [-10.151, 6.594, 9.985], [-12.213, 1.923, 9.985], [-13.006, 6.044, 9.985], [-0.793, 4.121, 9.985], [-1.586, 8.242, 9.985], [-3.648, 3.572, 9.985], [-4.441, 7.692, 9.985], [-6.503, 3.022, 9.985], [-7.296, 7.143, 9.985], [-6.107, 0.962, 10.02], [-6.9, 5.082, 10.02], [-8.962, 0.412, 10.02], [-9.755, 4.533, 10.02], [-11.817, -0.137, 10.02], [-12.61, 3.984, 10.02], [-0.396, 2.06, 10.02], [-1.19, 6.181, 10.02], [-3.252, 1.511, 10.02], [-4.045, 5.632, 10.02], [-8.327, 4.808, 8.428], [-7.534, 0.687, 8.428], [-11.182, 4.258, 8.428], [-10.389, 0.137, 8.428], [-14.037, 3.709, 8.428], [-13.244, -0.412, 8.428], [-2.617, 5.907, 8.428], [-1.824, 1.786, 8.428], [-5.472, 5.357, 8.428], [-4.679, 1.236, 8.428], [-5.076, 3.297, 8.476], [-5.869, 7.418, 8.476], [-7.931, 2.747, 8.476], [-8.724, 6.868, 8.476], [-10.786, 2.198, 8.476], [-11.579, 6.319, 8.476], [-13.641, 1.648, 8.476], [-14.434, 5.769, 8.476], [-2.221, 3.846, 8.476], [-3.014, 7.967, 8.476], [-5.71, -1.099, 7.154], [-6.503, 3.022, 7.154], [-8.565, -1.648, 7.154], [-9.358, 2.473, 7.154], [-11.42, -2.198, 7.154], [-12.213, 1.923, 7.154], [0.0, 0.0, 7.154], [-0.793, 4.121, 7.154], [-2.855, -0.55, 7.154], [-3.648, 3.572, 7.154], [-4.045, 5.632, 7.0], [-3.252, 1.511, 7.0], [-6.9, 5.082, 7.0], [-6.107, 0.962, 7.0], [-9.755, 4.533, 7.0], [-8.962, 0.412, 7.0], [-12.61, 3.984, 7.0], [-11.817, -0.137, 7.0], [-1.19, 6.181, 7.0], [-0.396, 2.06, 7.0]]}, "structure_after_dft": {"cell_A": [[-1.586, 8.242, 0.0], [-14.275, -2.747, 0.0], [0.0, 0.0, 28.719]], "symbols": ["Mo", "S", "S", "Mo", "S", "S", "Mo", "S", "S", "Mo", "S", "S", "Mo", "S", "S", "Mo", "S", "S", "Mo", "S", "S", "Mo", "S", "S", "Mo", "S", "S", "Mo", "S", "S", "Mo", "S", "S", "Mo", "S", "S", "Mo", "S", "S", "Mo", "S", "S", "Ti", "Ti", "Ti", "Ti", "Ti", "Ti", "Ti", "Ti", "Ti", "Ti", "N", "N", "N", "N", "N", "N", "N", "N", "N", "N", "Ti", "Ti", "Ti", "Ti", "Ti", "Ti", "Ti", "Ti", "Ti", "Ti", "N", "N", "N", "N", "N", "N", "N", "N", "N", "N", "Ti", "Ti", "Ti", "Ti", "Ti", "Ti", "Ti", "Ti", "Ti", "Ti", "N", "N", "N", "N", "N", "N", "N", "N", "N", "N", "Ti", "Ti", "Ti", "Ti", "Ti", "Ti", "Ti", "Ti", "Ti", "Ti", "N", "N", "N", "N", "N", "N", "N", "N", "N", "N", "Ti", "Ti", "Ti", "Ti", "Ti", "Ti", "Ti", "Ti", "Ti", "Ti", "N", "N", "N", "N", "N", "N", "N", "N", "N", "N", "Ti", "Ti", "Ti", "Ti", "Ti", "Ti", "Ti", "Ti", "Ti", "Ti", "N", "N", "N", "N", "N", "N", "N", "N", "N", "N", "Ti", "Ti", "Ti", "Ti", "Ti", "Ti", "Ti", "Ti", "Ti", "Ti", "N", "N", "N", "N", "N", "N", "N", "N", "N", "N"], "positions_A": [[-22.815, 4.294, 20.139], [-22.76, 6.144, 21.658], [-22.869, 6.075, 18.564], [-24.4, 7.024, 20.122], [-24.351, 8.896, 21.602], [-24.436, 8.754, 18.426], [-19.618, 4.267, 20.104], [-19.606, 6.145, 21.572], [-19.631, 5.995, 18.463], [-21.22, 7.006, 19.998], [-21.213, 8.873, 21.491], [-21.268, 8.795, 18.314], [-22.822, 9.769, 19.967], [-22.792, 11.553, 21.62], [-22.839, 11.706, 18.508], [-16.434, 4.274, 20.106], [-16.479, 6.153, 21.577], [-16.419, 6.02, 18.44], [-18.039, 7.015, 19.957], [-18.091, 8.852, 21.504], [-18.035, 8.905, 18.332], [-19.644, 9.807, 19.951], [-19.615, 11.552, 21.624], [-19.604, 11.713, 18.523], [-13.255, 4.278, 20.123], [-13.332, 6.14, 21.638], [-13.263, 6.1, 18.516], [-14.884, 7.068, 20.036], [-14.917, 8.858, 21.636], [-14.856, 8.955, 18.464], [-16.449, 9.798, 20.053], [-16.442, 11.588, 21.668], [-16.396, 11.65, 18.578], [-10.109, 4.274, 20.072], [-10.124, 6.1, 21.662], [-10.131, 6.16, 18.533], [-11.71, 7.053, 20.132], [-11.704, 8.869, 21.709], [-11.729, 8.883, 18.59], [-13.288, 9.785, 20.141], [-13.253, 11.623, 21.68], [-13.262, 11.56, 18.54], [-0.805, 4.039, 16.033], [-0.044, 0.065, 16.014], [-3.629, 3.539, 16.02], [-2.884, -0.454, 16.059], [-6.478, 3.046, 16.006], [-5.683, -1.119, 16.026], [-9.345, 2.533, 16.019], [-8.555, -1.67, 16.006], [-12.223, 1.904, 16.042], [-11.44, -2.185, 16.0], [-11.81, -0.133, 15.984], [-12.64, 4.003, 15.963], [-0.403, 2.079, 15.977], [-1.221, 6.189, 15.954], [-3.243, 1.534, 15.956], [-4.047, 5.571, 15.94], [-6.082, 0.956, 15.963], [-6.889, 5.04, 15.948], [-8.937, 0.399, 15.981], [-9.758, 4.525, 15.965], [-14.072, 3.704, 14.669], [-13.244, -0.404, 14.603], [-2.632, 5.919, 14.662], [-1.826, 1.783, 14.565], [-5.455, 5.368, 14.638], [-4.681, 1.23, 14.6], [-8.32, 4.81, 14.613], [-7.519, 0.682, 14.655], [-11.203, 4.251, 14.64], [-10.375, 0.146, 14.655], [-10.789, 2.201, 14.626], [-11.58, 6.32, 14.614], [-13.636, 1.654, 14.625], [-14.441, 5.768, 14.609], [-2.217, 3.848, 14.601], [-3.029, 7.968, 14.616], [-5.072, 3.296, 14.597], [-5.865, 7.416, 14.622], [-7.932, 2.745, 14.607], [-8.715, 6.866, 14.619], [-11.42, -2.198, 13.096], [-12.213, 1.923, 13.096], [0.0, 0.0, 13.096], [-0.793, 4.121, 13.096], [-2.855, -0.55, 13.096], [-3.648, 3.572, 13.096], [-5.71, -1.099, 13.096], [-6.503, 3.022, 13.096], [-8.565, -1.648, 13.096], [-9.358, 2.473, 13.096], [-9.755, 4.533, 13.048], [-8.962, 0.412, 13.048], [-12.61, 3.984, 13.048], [-11.817, -0.137, 13.048], [-1.19, 6.181, 13.048], [-0.396, 2.06, 13.048], [-4.045, 5.632, 13.048], [-3.252, 1.511, 13.048], [-6.9, 5.082, 13.048], [-6.107, 0.962, 13.048], [-10.389, 0.137, 11.553], [-11.182, 4.258, 11.553], [-13.244, -0.412, 11.553], [-14.037, 3.709, 11.553], [-1.824, 1.786, 11.553], [-2.617, 5.907, 11.553], [-4.679, 1.236, 11.553], [-5.472, 5.357, 11.553], [-7.534, 0.687, 11.553], [-8.327, 4.808, 11.553], [-7.138, -1.374, 11.551], [-7.931, 2.747, 11.551], [-9.993, -1.923, 11.551], [-10.786, 2.198, 11.551], [-12.848, -2.473, 11.551], [-13.641, 1.648, 11.551], [-1.428, -0.275, 11.551], [-2.221, 3.846, 11.551], [-4.283, -0.824, 11.551], [-5.076, 3.297, 11.551], [-9.358, 2.473, 10.018], [-10.151, 6.594, 10.018], [-12.213, 1.923, 10.018], [-13.006, 6.044, 10.018], [-0.793, 4.121, 10.018], [-1.586, 8.242, 10.018], [-3.648, 3.572, 10.018], [-4.441, 7.692, 10.018], [-6.503, 3.022, 10.018], [-7.296, 7.143, 10.018], [-6.107, 0.962, 10.044], [-6.9, 5.082, 10.044], [-8.962, 0.412, 10.044], [-9.755, 4.533, 10.044], [-11.817, -0.137, 10.044], [-12.61, 3.984, 10.044], [-0.396, 2.06, 10.044], [-1.19, 6.181, 10.044], [-3.252, 1.511, 10.044], [-4.045, 5.632, 10.044], [-8.327, 4.808, 8.461], [-7.534, 0.687, 8.461], [-11.182, 4.258, 8.461], [-10.389, 0.137, 8.461], [-14.037, 3.709, 8.461], [-13.244, -0.412, 8.461], [-2.617, 5.907, 8.461], [-1.824, 1.786, 8.461], [-5.472, 5.357, 8.461], [-4.679, 1.236, 8.461], [-5.076, 3.297, 8.511], [-5.869, 7.418, 8.511], [-7.931, 2.747, 8.511], [-8.724, 6.868, 8.511], [-10.786, 2.198, 8.511], [-11.579, 6.319, 8.511], [-13.641, 1.648, 8.511], [-14.434, 5.769, 8.511], [-2.221, 3.846, 8.511], [-3.014, 7.967, 8.511], [-5.71, -1.099, 7.171], [-6.503, 3.022, 7.171], [-8.565, -1.648, 7.171], [-9.358, 2.473, 7.171], [-11.42, -2.198, 7.171], [-12.213, 1.923, 7.171], [0.0, 0.0, 7.171], [-0.793, 4.121, 7.171], [-2.855, -0.55, 7.171], [-3.648, 3.572, 7.171], [-4.045, 5.632, 7.047], [-3.252, 1.511, 7.047], [-6.9, 5.082, 7.047], [-6.107, 0.962, 7.047], [-9.755, 4.533, 7.047], [-8.962, 0.412, 7.047], [-12.61, 3.984, 7.047], [-11.817, -0.137, 7.047], [-1.19, 6.181, 7.047], [-0.396, 2.06, 7.047]]}}], "notes_on_the_results": {"notes": ["the sheet is chemically bound, by over 1 J/m², so mixed states may lie in its gap, and the barriers only say where the free sheet's edges would lie"]}, "run_times": ["starting structure from the learned potential PET-MAD, 2 runs (162 to 182 atoms): 138 to 148 s each on 16 vCPUs (AMD EPYC).", "r²SCAN+rVV10 relaxation in our DFT code, 2 runs (162 to 182 atoms): 588 to 1,055 s each on 60 vCPUs (AMD EPYC).", "r²SCAN+rVV10 single point in our DFT code, 2 runs (162 to 182 atoms): 164 to 323 s each on 60 vCPUs (AMD EPYC).", "r²SCAN+rVV10 single points on the whole and its two parts in our DFT code, 2 runs (162 to 182 atoms): 150 to 234 s each on 60 vCPUs (AMD EPYC)."]}